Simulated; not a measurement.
{"formula": "ZnInGaO4", "space_group": "R3m", "property": "point defect", "of": {"defect": "Hf on Zn's site"}, "method": {"name": "DD-RSH-CAM supercell at one k-point, with the atoms relaxed from where r²SCAN left them after a search in PBEsol, and corrected for its size, with r²SCAN's changes of energy in a larger supercell of 175 atoms", "program": "VASP 6.6.1, with our DFT code for the band gap and the permittivities, and pydefect 0.10.1 for the correction", "known_error": "Only four levels of V to Ni in semiconductors were checked, which were 0.5 eV from measured ones on average and up to 1.2; those tests had no larger supercell, no relaxation in the hybrid and no 4d or 5d guest. This method failed a later check on impurities of many sorts, though it would have passed without the cases in Ge. It missed 6 of 24 measured levels, and we allowed at most a fifth. With each missed one put at a band edge, it was off by 19% of the gap on average, and a guess of mid-gap by 28%. That leaves out 82 more, which it hadn't settled or hadn't been run for. Of the 17 in hosts other than Ge it missed 3, and was off by 14%, against that guess's 25%."}, "notes": ["Charges from +2 to 0 were calculated, in a supercell of 63 atoms whose images lie 9.9 Å apart. There, at one mean-value k-point, away from Γ, VASP relaxed eleven defect structures with PBEsol, and then, with r²SCAN, the best at each charge that the defect held. A relaxation stops, often at its first step in the second functional, once it is predicted to gain under 4 meV more in the first or 8 meV in the second, and that gain is counted. One that runs out of steps may have up to 50 meV left. The size correction (after Kumagai and Oba) uses a static permittivity of 9.4 to 13.0 by axis.", "Each charge's spin was chosen at a k-point that splits degenerate levels, and in PBEsol unless another came close there, so a higher one may be the true one. Only the nearest neighbours are listed, so longer bonds may be left out.", "Spin–orbit coupling is left out, though it is strong in the 5d shell of Hf, so any level or spin that involves that shell is less sure.", "The remaining notes are on the crystal's structure and ground state.", "The gap of an oxide of Zn, Cd, In or tetravalent Sn in r²SCAN is often half the real one."], "caution": "Some of these results are doubtful; see the notes after them.", "structure": {"cell": {"a": 3.311, "c": 25.764}, "sites": [["Zn", "3a", 0, 0, 0], ["In", "3a", 0, 0, 0.2157], ["Ga", "3a", 0, 0, 0.4316], ["O", "3a", 0, 0, 0.0977], ["O", "3a", 0, 0, 0.3553], ["O", "3a", 0, 0, 0.5074], ["O", "3a", 0, 0, 0.9235]], "relaxed_in": "r²SCAN", "starting_structure": "a calculated one from the Materials Project"}, "values": {"host_band_gap_eV": 4.47, "stable_charges": [2, 1, 0], "further_charges_may_be_stable": true, "transition_levels": [{"charges": "+2/+1", "above_valence_band_eV": 4.36, "below_conduction_band_eV": 0.11, "kind": "shallow donor"}, {"charges": "+1/0", "above_valence_band_eV": 4.44, "below_conduction_band_eV": 0.03, "kind": "shallow donor"}]}, "ground_state": {"method": "r²SCAN", "program": "our DFT code", "energy_above_hull_meV_per_atom": 22, "magnetic_order": "none"}, "notes_on_the_results": {"notes": ["VASP then relaxed the perfect cell and two of the defect's structures in DD-RSH-CAM, on the same lattice. The perfect cell's atoms moved by up to 0.02 Å, which gained 0.05 eV, and the defect's structures were given the same moves beforehand. The valence-band top is the perfect cell's highest level, moved by r²SCAN's step from its k-point to the true top. The gap of 4.47 eV is DD-RSH-CAM's by our DFT code on r²SCAN's structure, plus the 0.05 eV by which relaxing widened it at the cell's k-point. DD-RSH-CAM's share of exact exchange falls from 100% at short range to 24% at long range, which is the inverse of the crystal's electronic permittivity, and is half way between at 0.3 Å.", "With r²SCAN, VASP also relaxed the states that are stable or nearly so in a larger supercell, of 175 atoms whose images lie 12.8 Å apart, and corrected them likewise. That changed their energies by −0.07 eV at +2. DD-RSH-CAM wasn't run in that cell, and its energies at those charges are given the same changes.", "As the Fermi level rises through the gap, the defect's charge goes from +2 to +1, then 0. (+2/+1) is shallow: no deeper state of its electron was found, and a hydrogen-like model with a calculated band mass of 0.23 free-electron masses binds it by roughly 0.11 eV. (+1/0) is shallow: no deeper state of its electron was found, and a hydrogen-like model with a calculated band mass of 0.23 free-electron masses binds it by roughly 0.029 eV. No negative state was found to be stable in the gap.", "Counting from the valence-band top, the study from r²SCAN's energies, in HSE06's gap of 3.0 eV, has (+2/+1) shallow, about 0.11 eV from the conduction-band bottom by a hydrogen-like model; (+1/0) shallow, about 0.029 eV from the conduction-band bottom by a hydrogen-like model.", "At a charge of +2, it has 5 O at 1.96 to 2.30 Å, where Zn had 4 O at 2.00 Å.", "In DD-RSH-CAM some of the charge is in a band at a charge of +1, so that state is left out.", "The defect's own relaxation in DD-RSH-CAM gained 0.03 eV at +2.", "Where Hf has a partly filled d or f shell, its levels are less sure, since its starting structures and spins come from semilocal functionals, and a hybrid too can misplace such a shell. No run was made at a negative charge, since the search stops where PBEsol shows no level of the defect's own for more electrons, so such a state isn't ruled out.", "These further numbers aren't settled. A state at a charge of +1 isn't counted, since some of the charge is in a band. If it is counted, then by DD-RSH-CAM's own states, at +2 and +1, (+2/+1) lies 0.03 eV inside the conduction band. The energy of so spread an electron depends on the cell. At its one k-point, the perfect crystal's lowest empty level lies 0.99 eV above the conduction-band bottom, and the electron gains up to 0.48 eV by exchange with itself.", "A shallow level's depth isn't the hybrid's own, since the model takes its mass and permittivity from the study in r²SCAN. In our tests on nine oxides of Zn, Cd or main-group metals, DD-RSH-CAM's gap was always wider than the measured one, by 0.7 eV on average. So this gap may be too wide, and levels may lie nearer one edge or both than is given.", "The functionals r²SCAN, HSE06 and DD-RSH-CAM agree that this defect can turn positive (a donor level), and that it is stable at a charge of +2, +1 and 0. A level counts here however deep it is, and needn't dope the crystal. Further charges may be stable in each. Of the levels that can be compared, (+2/+1) differs most: r²SCAN, HSE06 and DD-RSH-CAM make it shallow by the same hydrogen-like model, and differ by 2% of the gap. These results aren't independent: each hybrid starts from r²SCAN's structures and spins and tries no other charge, and r²SCAN takes HSE06's band edges.", "Across a series of dopants on Zn's site in this crystal, r²SCAN, HSE06 and DD-RSH-CAM mostly agree on the trend of the levels that all three give as values. Among 15 dopants, 74 pairs of those levels have the same charges and lie at least 5% of the gap apart in some functional, and all three put 62 of these pairs in the same order. That leaves out any level that one of them doesn't settle, on which they may agree less. On whether a dopant can turn positive, negative, both or neither anywhere in the gap, they agree for 13 of the 15 whose stable charges all three give."]}, "run_times": {"this_property": ["Our DFT code, r²SCAN DFPT permittivity and Born charges with their ground state (7 atoms, 256 k-points, further k-points of its own for the field's response): 12 s on 16 vCPUs (AMD EPYC).", "Our DFT code, RPA@r²SCAN dielectric matrix at one q-point with its ground state (7 atoms, 16 k-points, 732 empty bands, 150 eV screening cutoff): 9 s on 4 vCPUs (AMD EPYC).", "Our DFT code, DD-RSH-CAM single point (7 atoms, 121 k-points): 15 s on 16 vCPUs (AMD EPYC).", "Our DFT code, DD-RSH-CAM's screened stand-in single point with band energies (7 atoms, 121 k-points, bands at 3 k-points): 36 s on 16 vCPUs (AMD EPYC).", "Our DFT code, r²SCAN single point (7 atoms, 121 k-points): 4 s on 4 vCPUs (AMD EPYC).", "Our DFT code, HSE06 single point with band energies (7 atoms, 121 k-points, bands at 3 k-points): 31 s on 16 vCPUs (AMD EPYC).", "Our DFT code, r²SCAN single point with band energies (7 atoms, 432 k-points, bands at 4 k-points): 5 s on 4 vCPUs (AMD EPYC).", "Our DFT code, r²SCAN DFPT Γ-point phonons, permittivity and Born charges with their ground state (7 atoms, 256 k-points, further k-points of its own for the field's response): 15 s on 16 vCPUs (AMD EPYC).", "pydefect, finite-size charge corrections, 9 runs: 2 to 3 s each on 4 vCPUs (AMD EPYC), summing to 22 s.", "Its runs, timed or not, include those on the perfect crystal, and the semilocal search for the defect's structures."]}}